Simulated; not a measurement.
{"formula": "KMnAmWO6", "space_group": "P2_1", "property": "Bader charges", "method": {"name": "r²SCAN+U (U = 1.7 eV on Mn and 3 eV on W), with Bader's analysis of the density", "program": "our DFT code", "known_error": "In our tests on over 100 crystals, our DFT code's and VASP's mean charges of an element differed by 0.01 e in the median, and by about 0.3 e at most, in perchlorates, where our DFT code's match a calculation with all the electrons."}, "notes": ["Sites are numbered by element in the order of the structure's list, and are given only where an element's atoms differ by 0.05 e or more.", "A Bader charge is not an oxidation state: in a salt it's usually smaller, and in an alloy it also counts how the atoms share the space.", "Our own script averages the atoms' charges, and gives any maximum of the density on a bond between two like atoms of a non-metal or metalloid to those atoms.", "The values leave out spin–orbit coupling.", "The remaining notes are on the crystal's structure and ground state.", "Nearly all the compounds of Am from which the hull is built are copies of like elements' compounds, so a missing competing phase is likelier than usual.", "A partly filled 5f shell has several states in r²SCAN, and a calculation can end in one that is up to 0.1 eV per atom above the lowest, with another gap and another ranking of the magnetic orders. In our tests against measurement, r²SCAN bound trivalent americium too weakly, by about 0.8 eV for each Am atom, and tetravalent by 0.4. So it can make americium divalent where it really isn't.", "The ground state's moments on americium are the spins alone, without the orbital moments that spin–orbit coupling brings. In trivalent americium, the usual kind, the orbital moment cancels the spin, so americium may really have no moment.", "r²SCAN puts the filled 5f levels of americium too high and the empty ones too low, so the real gap may be much wider than r²SCAN's, as it was by 1.5 to 2 eV in our tests of three dioxides.", "The ground state's band edges weren't searched for again with spin–orbit coupling, so its gap with that may be too wide. The ground state's two gaps alone don't show whether spin–orbit coupling has inverted the bands.", "With spin–orbit coupling a gap in r²SCAN+U is usually too narrow, unless the bands are inverted, so it needn't be nearer the real one than the gap without.", "r²SCAN+U can choose the wrong magnetic order, or give one to a crystal that really has none."], "caution": "The crystal's structure or ground state is in some doubt; see the notes after the results.", "values": {"mean_charges_e": {"K": 0.84, "Mn": 1.58, "Am": 2.13, "W": 3.15, "O": -1.28}, "charges_of_unlike_sites_e": {"O1": -1.24, "O2": -1.27, "O3": -1.33, "O4": -1.23, "O5": -1.3, "O6": -1.32}, "mean_basin_volumes_Å3": {"K": 16.5, "Mn": 9.8, "Am": 16.9, "W": 8.6, "O": 12.8}}, "structure": {"cell": {"a": 5.581, "b": 5.633, "c": 8.176, "beta": 90.44}, "sites": [["K", "2a", 0.2473, 0, 0.0011], ["Mn", "2a", 0.2526, 0.5224, 0.756], ["Am", "2a", 0.2492, 0.0582, 0.5003], ["W", "2a", 0.2419, 0.5157, 0.2489], ["O", "2a", 0.0358, 0.2, 0.7528], ["O", "2a", 0.0695, 0.2228, 0.2496], ["O", "2a", 0.1756, 0.4907, 0.4958], ["O", "2a", 0.2831, 0.517, 0.0261], ["O", "2a", 0.4455, 0.7828, 0.3033], ["O", "2a", 0.4732, 0.8196, 0.6952]], "relaxed_in": "r²SCAN+U (U = 1.7 eV on Mn and 3 eV on W)", "starting_structure": "a guess, made by putting other elements into another crystal's structure, with its cell estimated from like compounds, by learned potentials and a fit to DFT's volumes"}, "ground_state": {"method": "r²SCAN+U", "program": "our DFT code", "energy_above_hull_meV_per_atom": 1, "magnetic_order": "antiferromagnetic", "kind_of_order_is_decided_in_this_method": false}, "notes_on_the_results": {"notes": ["The remaining notes are on the crystal's structure and ground state.", "The magnetic order is undecided, since the lowest states are too close to rank with confidence."]}, "run_times": {"this_property": ["Our DFT code, r²SCAN+U single point with Bader charges (40 atoms, 84 k-points, spin-polarised): 2.4 min on 16 vCPUs (Intel Xeon)."]}}